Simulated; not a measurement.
{"formula": "MgCd2ZnTe4", "space_group": "I-4", "property": "Bader charges", "method": {"name": "r²SCAN+rVV10, with Bader's analysis of the density", "program": "our DFT code", "known_error": "In our tests on over 100 crystals, our DFT code's and VASP's mean charges of an element differed by 0.01 e in the median, and by about 0.3 e at most, in perchlorates, where our DFT code's match a calculation with all the electrons."}, "notes": ["A Bader charge is not an oxidation state: in a salt it's usually smaller, and in an alloy it also counts how the atoms share the space.", "Our own script averages the atoms' charges, and gives any maximum of the density on a bond between two like atoms of a non-metal or metalloid to those atoms.", "The values leave out spin–orbit coupling.", "The remaining notes are on the crystal's structure and ground state.", "The gap in r²SCAN+rVV10 is typically 20 to 30% too narrow, by our tests.", "With spin–orbit coupling a gap in r²SCAN+rVV10 is usually too narrow, so it needn't be nearer the real one than the gap without."], "structure": {"cell": {"a": 6.389, "c": 12.758}, "sites": [["Mg", "2a", 0, 0, 0], ["Cd", "2b", 0, 0, 0.5], ["Cd", "2c", 0, 0.5, 0.25], ["Zn", "2d", 0, 0.5, 0.75], ["Te", "8g", 0.2346, 0.2595, 0.871]], "relaxed_in": "r²SCAN+rVV10", "starting_structure": "a calculated one from the Open Quantum Materials Database"}, "values": {"mean_charges_e": {"Mg": 1.6, "Cd": 0.61, "Zn": 0.62, "Te": -0.86}, "mean_basin_volumes_Å3": {"Mg": 7.6, "Cd": 24.4, "Zn": 17.1, "Te": 46.7}}, "ground_state": {"method": "r²SCAN+rVV10", "program": "our DFT code", "energy_above_hull_meV_per_atom": 8, "magnetic_order": "none"}, "run_times": {"this_property": ["Our DFT code, r²SCAN+rVV10 single point with Bader charges (8 atoms, 128 k-points): 19 s on 4 vCPUs (AMD EPYC)."]}}